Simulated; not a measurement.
{"formula": "C14H12BrNO", "space_group": "P2_1", "property": "spin–orbit splittings at the band edges", "method": {"name": "r²SCAN with spin–orbit coupling", "program": "dft", "known_error": "In our tests on 11 semiconductors with no atom heavier than tellurium, r²SCAN's split-off energies were typically 5% under the measured ones (in Carrier and Wei, arXiv:cond-mat/0403409), while its gaps are usually too narrow, and its spin splittings have had only one test against measurement (Sakano et al., arXiv:1205.3005)."}, "notes": ["The bands, and so the gap, were made self-consistent with spin–orbit coupling, with no atom moved.", "Coordinates of k are in the reciprocal axes of the conventional cell.", "The remaining notes are on the crystal's structure and ground state.", "In a crystal of molecules, the gap in r²SCAN+rVV10 was typically 35 to 45% narrower than by G₀W₀ in our tests."], "structure": {"cell": {"a": 6.554, "b": 7.588, "c": 11.722, "beta": 104.4}, "sites": [["C", "2a", -0.0094, 0, 0.0701], ["C", "2a", 0.0045, 0.3017, 0.4566], ["C", "2a", 0.0335, 0.4224, 0.2704], ["C", "2a", 0.0852, 0.834, 0.6622], ["C", "2a", 0.2101, 0.358, 0.507], ["C", "2a", 0.2377, 0.4804, 0.3182], ["C", "2a", 0.305, 0.7754, 0.7197], ["C", "2a", 0.2959, 0.9535, 0.2808], ["C", "2a", 0.3245, 0.4479, 0.4371], ["C", "2a", 0.3192, 0.8827, 0.1749], ["C", "2a", 0.3269, 0.276, 0.7296], ["C", "2a", 0.3475, 0.3474, 0.6235], ["C", "2a", 0.4621, 0.9328, 0.3803], ["C", "2a", 0.4926, 0.2932, 0.8282], ["H", "2a", 0.0402, 0.9468, 0.822], ["H", "2a", 0.0384, 0.1361, 0.0931], ["H", "2a", 0.0855, 0.7336, 0.4904], ["H", "2a", 0.1008, 0.4496, 0.8706], ["H", "2a", 0.106, 0.4946, 0.0198], ["H", "2a", 0.1548, 0.024, 0.2859], ["H", "2a", 0.1849, 0.2069, 0.7351], ["H", "2a", 0.3051, 0.651, 0.7671], ["H", "2a", 0.3258, 0.5491, 0.265], ["H", "2a", 0.3863, 0.8718, 0.7844], ["H", "2a", 0.3964, 0.7545, 0.655], ["H", "2a", 0.3694, 0.0633, 0.5194], ["O", "2a", 0.1694, 0.8915, 0.0727], ["N", "2a", 0.479, 0.9912, 0.4931], ["Br", "2a", 0.469, 0.186, 0.9705]], "relaxed_in": "r²SCAN+rVV10", "starting_structure": "a measured one from the Crystallography Open Database"}, "values": {"r²SCAN_gap_without_the_coupling_eV": 3.09, "r²SCAN_gap_with_the_coupling_eV": 3.09, "valence_top_at": "zone-boundary point k = (0, 0, 0.5)", "conduction_bottom_at": "zone-boundary point k = (0.5, 0, 0)", "valence_spin_splitting_meV": 0, "valence_spin_splitting_coefficient_α_eV_Å": "under 0.05", "conduction_spin_splitting_meV": 0, "conduction_spin_splitting_coefficient_α_eV_Å": "under 0.05"}, "ground_state": {"method": "r²SCAN+rVV10", "program": "dft", "energy_above_hull_meV_per_atom": 219, "magnetic_order": "none"}, "notes_on_the_results": {"notes": ["Without the coupling, neither edge is a threefold level that lies clear of the other bands, so no split-off energy is given.", "Spins at the valence edge: the band's two branches lie within 1 meV of each other. Near the zone-boundary point k = (0, 0, 0.5) they have no splitting that is linear in k, or one with a coefficient under 0.05 eV Å. The fit gives about 0.034, which is too small to be resolved here.", "Spins at the conduction edge: the band's two branches lie within 1 meV of each other. Near the zone-boundary point k = (0.5, 0, 0) they have no splitting that is linear in k, or one with a coefficient under 0.05 eV Å. The fit gives about 0.007, which is too small to be resolved here.", "The remaining notes are on the crystal's structure and ground state.", "Its volume ends 5% smaller than in the measured structure from which it began. The calculation leaves out thermal and zero-point expansion."]}, "run_times": {"this_property": ["r²SCAN single point, 2 runs (58 atoms): 24 s (24 k-points) and 39 s (72 k-points) on 16 vCPUs (Intel Xeon).", "r²SCAN single point with band energies, 2 runs (58 atoms, 24 k-points): 15 s (bands at 55 k-points) and 49 s (bands at 35 k-points) on 16 vCPUs.", "r²SCAN+SOC single point with band energies (58 atoms, 24 k-points, with a search for the band edges over many further k-points): 4.6 min on 16 vCPUs (Intel Xeon).", "Together these used 1.8 vCPU-hours."]}}